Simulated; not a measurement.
{"fragment": "SiH4", "formula": "SiH4", "covered_by": "Cl*, 10 in the cell, or 8.1 a nm²", "face": "tetragonal MoSi₂(112)", "about": "Part of a network of reactions for the thermal atomic layer deposition of MoSi2 on itself. The slab was cut from the crystal at rev-vdW-DF2's lattice (a = 3.215, c = 7.867 Å), and is 8.3 Å thick, with its lowest 57% of atoms held and Si outermost. In rev-vdW-DF2 it had the lowest surface energy of 19 endings of 9 low-index faces that aren't polar, each in its smallest cell, at chemical potentials midway between those of the film's equilibria with its two neighbouring solids. In rev-vdW-DF2's tests of this slab with Cl, CO and an adatom, a finer k-mesh than the energies' moved an energy of adsorption by up to 0.02 eV (1.8%), a wider cell (where the site was the same) by 0.03 eV (2.3%), and more held layers by 0.09 eV (7.4%), where the percentages are of those energies' mean size. Its outer atoms shift off their symmetric places, in patterns that lie within 0.02 eV a cell of one another. The film is taken to be this form of the crystal, though it may grow in another, or be amorphous.", "method": "Plane-wave PAW DFT in our DFT code. rev-vdW-DF2 made the structures and vibrations, from starts that learned potentials proposed, and r²SCAN+rVV10, optB88-vdW and RPBE are single points on those structures. optB88-vdW is close kin to rev-vdW-DF2, so their agreement shows little. RPBE has no dispersion, so it binds large fragments too weakly, to the slab and to each other. A star marks what is adsorbed. Energies are electronic, with no zero-point energy unless they say so. PET-MAD ran with D3 dispersion. The slab is Mo24Si60, with its lowest 48 atoms held, in a cell of 1.24 nm² by 27.5 Å, with a dipole correction. Its k-mesh is 2×2 shifted for structures and 3×3 for energies, which are extrapolated from a Gaussian smearing of 0.2 eV. Each energy had a search for lower electronic states. rev-vdW-DF2's also tested for a magnet, and the other methods have spin only where it found one. In a bond or a structure the slab's atoms are marked (s) and the layer's (l), and z is from the slab's highest atom under the layer alone. Atoms count as bonded within 1.22 times the sum of their covalent radii plus 0.1 Å, and hollows of different stacking aren't told apart. Wavenumbers are with the slab held still, so by the reduced mass the stretch of a bond to one of its atoms is too low, by up to about half where that atom is much the lighter. The layer is held still too, so the stretch of a heavy atom's bond to one of its light atoms can be several times too low. The layer's copies are spectators, and whatever the equation names is added to them. Every structure has that same count, which stay whole on the slab but are arranged anew, and its energy is taken against the layer alone, as its own search arranged it, which needn't be the lowest way. What is added can squeeze the spectators into the rest of a small cell, which can cost more than on a wide face at this coverage. Only a metal atom that is added, bare or in a complex, may bond to spectators, and not if one of its ligands is their like. Any other bond to one counts as another species, and so as another step. Whether such a layer would form, or last at a process's temperature, isn't tested here.", "the_layer_alone_in_rev-vdW-DF2": {"copies_by_their_bonds": {"Cl to 1 Si": 7, "Cl to 1 Mo and 1 Si": 3}, "it_rebuilds_the_face": "It moves atoms of the slab by up to about 1.3 Å."}, "known_errors": ["Against 9 binding energies of H, O and small molecules on Ru, Rh and Ir, derived from measurements, the mean absolute error was 0.33 eV (29% of the mean size) in rev-vdW-DF2, 0.49 (43%) in r²SCAN+rVV10, 0.33 (29%) in optB88-vdW and 0.29 (25%) in RPBE. In rev-vdW-DF2, all of them were too strong. RPBE's error is mostly that of NH₃ and two alkanes, which it binds too weakly or not at all. In rev-vdW-DF2, 7 differences between them of over 0.2 eV (0.61 on average) were 25% off, and 100% had the right sign. So rev-vdW-DF2 missed our pass mark (0.2 eV and 25%, with differences under 50% off and 85% right in sign). Trends between faces are barely tested. No measured case had a halogen, a precursor or a large ligand, or was on Mo or a compound.", "That check is of clean faces. Among spectators only two values were checked, water's binding among O on Ru and CO's barrier to burning among O on Rh (with 0.44 of a layer, against the measured 0.5), and the mean absolute error was 0.18 eV (20% of the mean size) in rev-vdW-DF2, 0.33 (37%) in r²SCAN+rVV10, 0.18 (21%) in optB88-vdW and 0.27 (30%) in RPBE. These are too few for a pass.", "A lower arrangement may exist. A fragment that is no step's reactant has seldom had such a start.", "Of 161 random states and tops on covered faces, a search twice as long from another seed found one lower by over 0.1 eV for 29 (18%), by 1.12 eV at most, and only a higher one for 25. It found one for 1 of the 2 that had none.", "In 14 random cases with no spin in the narrower cells, VASP's r²SCAN+rVV10 gave the saddles' heights over their two ends within 0.008 eV of this program's on average (1.0% of their mean size), and 0.04 eV at worst."], "search": "The learned potential PET-MAD relaxed 112 starts, and then 64 changes to the lowest. The starts brought the free molecule down onto the layer or into a hole in it, or took its poses from the clean face, so a lower form may lie behind a barrier. Some were set aside, as one of the slab's atoms left its site (2 starts). Another learned potential relaxed the lowest again. DFT relaxed 4 of the proposed structures.", "reaction": "SiH4(g) → SiH4*", "its_energy_eV": {"covered": {"rev-vdW-DF2": -0.25, "r²SCAN+rVV10": -0.25, "optB88-vdW": -0.33, "RPBE": 0.28, "range": "0.61 eV, 220% of their mean size (0.08 eV without RPBE)", "signs": "differ, but only by RPBE's"}, "clean": {"rev-vdW-DF2": -0.23, "r²SCAN+rVV10": -0.22, "optB88-vdW": -0.28, "RPBE": 0.1}}, "rise_from_the_clean_face_eV": {"rev-vdW-DF2": -0.02, "r²SCAN+rVV10": -0.03, "optB88-vdW": -0.06, "RPBE": 0.17, "range": "0.23 eV, of values near zero (0.04 eV without RPBE)", "signs": "differ, but only by RPBE's"}, "in_rev-vdW-DF2": {"bonded": "it lies clear of the slab", "bonded_on_the_clean_face": "no bond to the slab", "bonds_to_the_slab_Å": "none, and the nearest contact is 2.86 Å", "own_bonds_Å": {"Si1–H2": 1.49, "Si1–H3": 1.49, "Si1–H4": 1.5, "Si1–H5": 1.49}, "bader_charge_e": 0.02, "bader_charges_e": {"Si1": 2.62, "H2": -0.65, "H3": -0.65, "H4": -0.65, "H5": -0.65}, "work_function_eV": {"the_layer_alone": 5.7, "with_it": 5.65}, "wavenumbers_cm-1": "53 64 67 131 216 287 876 879 884 938 943 2118 2168 2174 2189", "to_the_nearest_spectators_Å": ["Si1–Cl(l) 3.56", "Si1–Cl(l) 3.57", "Si1–Cl(l) 3.79"], "structure_Å": "Si1 0.00 0.00 3.00; H2 0.95 0.98 3.59; H3 0.36 -1.38 3.44; H4 0.08 0.07 1.51; H5 -1.40 0.31 3.43; Cl(l) 3.13 -0.59 1.41; Cl(l) -0.68 3.10 1.38; Cl(l) 0.30 -2.64 0.30"}, "notes_on_the_results": {"doubts": ["SiH4*, with the layer, moves an atom of the slab by about 1.35 Å, so it doesn't simply lie on the face as that was cut."]}, "run_times": ["a search for a fragment's layers with the learned potential PET-MAD (102 atoms): 1,778 s on 16 vCPUs (AMD EPYC).", "anneals by molecular dynamics, and relaxations with a learned potential, and not DFT (94 atoms): 93 s on one shared H100.", "relaxations with a learned potential, and not DFT, 2 runs (94 to 99 atoms): 1 s each on one shared H100.", "rev-vdW-DF2 relaxation of a slab in our DFT code, 8 runs (94 to 99 atoms): 45 to 281 s each on 16 vCPUs (AMD EPYC, Intel Xeon).", "rev-vdW-DF2 single point on a slab in our DFT code, with a search for lower electronic states, 4 runs (94 to 99 atoms): 84 to 444 s each on 16 vCPUs (AMD EPYC, Intel Xeon).", "a search for a fragment's poses with the learned potential PET-MAD (89 atoms): 135 s on 16 vCPUs (AMD EPYC).", "a search for a fragment's poses among spectators with the learned potential PET-MAD (99 atoms): 865 s on 16 vCPUs (Intel Xeon).", "r²SCAN+rVV10 single point on a slab in our DFT code, with a search for lower electronic states, 2 runs (94 to 99 atoms): 109 to 399 s each on 16 vCPUs (AMD EPYC, Intel Xeon).", "optB88-vdW single point on a slab in our DFT code, with a search for lower electronic states, 2 runs (94 to 99 atoms): 60 to 97 s each on 16 vCPUs (Intel Xeon).", "RPBE single point on a slab in our DFT code, with a search for lower electronic states, 2 runs (94 to 99 atoms): 28 to 41 s each on 16 vCPUs (AMD EPYC).", "rev-vdW-DF2 force constants of an adsorbate by finite differences in our DFT code (99 atoms): 417 s on 16 vCPUs (AMD EPYC)."]}